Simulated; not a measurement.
{"step": "Si2H6* → SiH3SiH2* + H*", "covered_by": "(Cp)*, 6 in the cell, or 4.0 a nm²", "abbreviations": {"Cp": "cyclopentadienyl, C5H5"}, "face": "CoSi₂(111)", "about": "Part of a network of reactions for the thermal atomic layer deposition of CoSi2 on itself. The slab was cut from the crystal at rev-vdW-DF2's lattice (a = 5.349 Å), and is 10.7 Å thick, with its lowest 50% of atoms held and Si outermost. In rev-vdW-DF2 it had the lowest surface energy of 18 endings of 9 low-index faces that aren't polar, each in its smallest cell, at chemical potentials midway between those of the film's equilibria with its two neighbouring solids. In rev-vdW-DF2's tests of this slab with Cl, CO and an adatom, a finer k-mesh than the energies' moved an energy of adsorption by up to 0.02 eV (1.6%), a wider cell (where the site was the same) by 0.01 eV (1.2%), and more held layers by 0.09 eV (7.5%), where the percentages are of those energies' mean size.", "method": "Plane-wave PAW DFT in our DFT code. rev-vdW-DF2 made the structures and vibrations, from starts that learned potentials proposed, and r²SCAN+rVV10, optB88-vdW and RPBE are single points on those structures. optB88-vdW is close kin to rev-vdW-DF2, so their agreement shows little. RPBE has no dispersion, so it binds large fragments too weakly, to the slab and to each other. A star marks what is adsorbed. Energies are electronic, with no zero-point energy unless they say so. PET-MAD ran with D3 dispersion. The slab is Co48Si96, with its lowest 72 atoms held, in a cell of 1.49 nm² by 30 Å, with a dipole correction. Its k-mesh is 2×2 shifted for structures and 3×3 shifted for energies, which are extrapolated from a Gaussian smearing of 0.2 eV. Each energy had a search for lower electronic states. rev-vdW-DF2's also tested for a magnet, and the other methods have spin only where it found one. In a bond or a structure the slab's atoms are marked (s) and the layer's (l), and z is from the slab's highest atom under the layer alone. Atoms count as bonded within 1.22 times the sum of their covalent radii plus 0.1 Å, and hollows of different stacking aren't told apart. Wavenumbers are with the slab held still, so by the reduced mass the stretch of a bond to one of its atoms is too low, by up to about half where that atom is much the lighter. The layer is held still too, so the stretch of a heavy atom's bond to one of its light atoms can be several times too low. The layer's copies are spectators, and whatever the equation names is added to them. Every structure has that same count, which stay whole on the slab but are arranged anew, and its energy is taken against the layer alone, as its own search arranged it, which needn't be the lowest way. What is added can squeeze the spectators into the rest of a small cell, which can cost more than on a wide face at this coverage. Only a metal atom that is added, bare or in a complex, may bond to spectators, and not if one of its ligands is their like. Any other bond to one counts as another species, and so as another step. Whether such a layer would form, or last at a process's temperature, isn't tested here. Each reactant and product is at its lowest found, in a cell of its own with the whole layer. But Si2H6* was sought by landing the free molecule, so a lower form may lie behind a barrier. A path may pass through such a form, and the values still count from the given one.", "the_layer_alone_in_rev-vdW-DF2": {"copies_by_their_bonds": {"C to 1 Si": 3, "C to 1 Co; C to 1 Si (×2)": 1, "C to 1 Co; C to 1 Co and 1 Si; C to 1 Si": 1, "C to 1 Co and 1 Si (×4); C to 1 Si": 1}}, "search": "The learned potential PET-MAD began 18 scans and 40 guesses with the bonds half made, tried tops in 112 further arrangements of the spectators, and refined the lowest. DFT tried 3 of its lowest paths, and a lower one may exist. Moves between sites, of the spectators too, are taken to be faster than the step.", "known_errors": ["Against 15 barriers of small molecules on Ru, Rh, Ir and NiAl, derived from measurements (three are those of functionals that match molecular beams, one of them RPBE), the mean absolute error was 0.41 eV (46% of the mean size) in rev-vdW-DF2, 0.50 (55%) in r²SCAN+rVV10, 0.35 (39%) in optB88-vdW and 0.16 (18%) in RPBE. On average rev-vdW-DF2 put the 7 from the gas 0.56 eV (77%) too low, the 5 splittings on the surface 0.29 eV (31%) too low and the 3 recombinations 0.28 eV (22%) too high. In rev-vdW-DF2, 29 differences between them of over 0.2 eV (0.87 on average) were 58% off, and 86% had the right sign. So rev-vdW-DF2 missed our pass mark (0.2 eV and 25%, with differences under 50% off and 85% right in sign). RPBE met it. Trends between faces are barely tested. No measured case had a halogen, a precursor or a large ligand, or was on Mo or a silicide.", "That check is of clean faces. Among spectators only two values were checked, water's binding among O on Ru and CO's barrier to burning among O on Rh (with 0.44 of a layer, against the measured 0.5), and the mean absolute error was 0.18 eV (20% of the mean size) in rev-vdW-DF2, 0.33 (37%) in r²SCAN+rVV10, 0.18 (21%) in optB88-vdW and 0.27 (30%) in RPBE. These are too few for a pass.", "A lower arrangement may exist. A fragment that is no step's reactant has seldom had such a start.", "Of 161 random states and tops on covered faces, a search twice as long from another seed found one lower by over 0.1 eV for 29 (18%), by 1.12 eV at most, and only a higher one for 25. It found one for 1 of the 2 that had none.", "In 14 random cases with no spin in the narrower cells, VASP's r²SCAN+rVV10 gave the saddles' heights over their two ends within 0.008 eV of this program's on average (1.0% of their mean size), and 0.04 eV at worst."], "outcome": "The top is a saddle that was converged on DFT's forces, with a negative curvature along its mode. DFT relaxations from its two sides gave the structures before and after it. Those could stop at 0.05 eV/Å, so either may be a shelf and no true minimum.", "top_above_the_reactants_eV": {"covered": {"rev-vdW-DF2": 1.07, "r²SCAN+rVV10": 1.03, "optB88-vdW": 1.19, "RPBE": 1.85, "range": "0.82 eV, 64% of their mean size (0.16 eV without RPBE)"}}, "top_above_the_free_molecule_eV": {"covered": {"rev-vdW-DF2": 0.66, "r²SCAN+rVV10": 0.62, "optB88-vdW": 0.65, "RPBE": 2.11, "range": "1.49 eV, 148% of their mean size (0.04 eV without RPBE)", "signs": "agree"}}, "top_above_the_products_eV": {"covered": {"rev-vdW-DF2": 1.52, "r²SCAN+rVV10": 1.66, "optB88-vdW": 1.57, "RPBE": 1.35, "range": "0.31 eV, 20% of their mean size (0.14 eV without RPBE)"}}, "reaction_energy_eV": {"covered": {"r²SCAN+rVV10": -0.63, "optB88-vdW": -0.38, "RPBE": 0.5, "signs": "differ, but only by RPBE's"}, "clean": {"rev-vdW-DF2": -1.43, "r²SCAN+rVV10": -2.02, "optB88-vdW": -1.06, "RPBE": -1.11}}, "rates": {"about": "By transition-state theory, at kT/h over the highest in free energy of the top and the two sides, with no tunnelling, diffusion or count of equivalent paths. Where two fragments meet, a constant is per site, and is to be multiplied by both coverages. The adsorbate's atoms vibrate harmonically on a rigid slab, with imaginary modes and those under 50 cm⁻¹ raised to that, which understates the entropy of what is loosely bound. They leave out the layer's own vibrations and the entropy of its arrangements.", "°C": [200, 300, 400], "forward": {"rev-vdW-DF2_zero_point_change_to_the_top_eV": -0.11, "rev-vdW-DF2_prefactor_over_the_top_at_300_°C_per_s": "3.2e+11", "log10_rate_constant_per_s": {"rev-vdW-DF2": [1.3, 3.1, 4.4], "r²SCAN+rVV10": [1.7, 3.4, 4.7], "optB88-vdW": [0.0, 2.0, 3.5], "RPBE": [-7.0, -3.8, -1.5], "range": [8.7, 7.2, 6.2], "range_without_RPBE": [1.7, 1.4, 1.2]}}, "backward": {"rev-vdW-DF2_zero_point_change_to_the_top_eV": -0.1, "rev-vdW-DF2_prefactor_over_the_top_at_300_°C_per_s": "3.2e+13", "log10_rate_constant_per_s": {"rev-vdW-DF2": [-1.7, 1.1, 3.0], "r²SCAN+rVV10": [-3.2, -0.2, 1.9], "optB88-vdW": [-2.2, 0.6, 2.6], "RPBE": [0.1, 2.5, 4.2], "range": [3.3, 2.7, 2.3], "range_without_RPBE": [1.5, 1.3, 1.1]}}, "from_the_gas": {"about": "Of an ideal gas that is trapped at every collision, and then either leaves or takes this step, on 15 sites a nm². It assumes a free way to where the path begins, which may be a ready hole in the layer, so the real chance may be orders of magnitude lower.", "collisions_per_site_and_s_at_10_Pa": [10000.0, 9300.0, 8600.0], "log10_chance_per_collision_if_the_way_in_is_free": {"rev-vdW-DF2": [-10.1, -8.9, -7.9], "r²SCAN+rVV10": [-9.7, -8.5, -7.6], "optB88-vdW": [-10.0, -8.7, -7.8], "RPBE": [-25.5, -21.6, -18.8], "range": [15.8, 13.1, 11.2], "range_without_RPBE": [0.4, 0.4, 0.3]}}}, "in_rev-vdW-DF2": {"apart": {"Si2H6*": "it lies clear of the slab", "H*": "H to 1 Co and 1 Si", "SiH3SiH2*": "Si to 1 Co and 1 Si; H to 1 Si"}, "along_the_path": {"before": {"eV_against_the_top_on_the_structures_mesh": -1.05, "parting_Si5–H7_Å": 1.5, "bonded": "it lies clear of the slab"}, "top": {"eV_against_the_top_on_the_structures_mesh": 0.0, "parting_Si5–H7_Å": 1.83, "bonded": "H to 1 Co"}, "after": {"eV_against_the_top_on_the_structures_mesh": -0.97, "parting_Si5–H7_Å": 2.85, "bonded": "Si to 1 Si; H to 1 Co and 1 Si"}}, "at_the_top": {"bonds_to_the_slab_Å": {"H7–Co(s)": [1.71]}, "own_bonds_Å": {"Si1–H2": 1.49, "Si1–H3": 1.5, "Si1–H4": 1.49, "Si1–Si5": 2.37, "Si5–H6": 1.49, "Si5–H7": 1.83, "Si5–H8": 1.5}, "bader_charge_e": -0.13, "bader_charges_e": {"Si1": 1.98, "H2": -0.65, "H3": -0.64, "H4": -0.64, "Si5": 1.41, "H6": -0.64, "H7": -0.31, "H8": -0.64}, "work_function_eV": {"the_layer_alone": 4.06, "with_it": 4.11}, "wavenumbers_cm-1": "524i 71 83 96 157 171 184 358 394 436 452 581 610 666 825 892 908 912 917 2077 2124 2155 2167 2195", "to_the_nearest_spectators_Å": ["H6–H(l) 2.10", "Si5–H(l) 2.49", "Si5–H(l) 2.70"]}}, "notes": ["Some of the clean face's values are from a cell of another width.", "On the clean face, the Si–H distance is already 2.05 Å in the minimum before the saddle, which is past what counts as a bond. ", "The two faces' tops are bound in unlike ways, so their difference includes a change of path.", "Where a top lies below the reactants or the products, the barrier is only the rise to the higher of those.", "In RPBE the reactant lies above the free molecule at this structure, so barriers and rates from that state mean little there."], "notes_on_the_results": {"doubts": ["SiH3SiH2*, with the layer, moves an atom of the slab by about 0.8 Å, so it doesn't simply lie on the face as that was cut.", "SiH3SiH2* on the clean face is 0.34 eV higher in rev-vdW-DF2 in the lowest pose found with no bond past the usual limit."]}, "run_times": ["a search for a fragment's layers with the learned potential PET-MAD (244 atoms): 6,794 s on 16 vCPUs (AMD EPYC).", "anneals by molecular dynamics, and relaxations with a learned potential, and not DFT (204 atoms): 115 s on one shared H100.", "relaxations with a learned potential, and not DFT (204 atoms): 3 s on one shared H100.", "rev-vdW-DF2 relaxation of a slab in our DFT code, 4 runs (204 atoms): 220 to 486 s each on 16 vCPUs (AMD EPYC).", "rev-vdW-DF2 single point on a slab in our DFT code, with a search for lower electronic states, 2 runs (204 to 212 atoms): 319 to 369 s each on 32 vCPUs (AMD EPYC).", "a search for a fragment's poses with the learned potential PET-MAD (152 atoms): 424 s on 16 vCPUs (AMD EPYC).", "a search for a step's saddles with the learned potential PET-MAD, 2 runs (152 to 212 atoms): 3,228 to 6,559 s each on 16 vCPUs (AMD EPYC).", "a search for a fragment's poses among spectators with the learned potential PET-MAD (212 atoms): 1,551 s on 16 vCPUs (Intel Xeon).", "rev-vdW-DF2 search for a saddle and its ends in our DFT code, with the learned potential PET-MAD choosing the steps (212 atoms): 2,735 s on 16 vCPUs (Intel Xeon).", "r²SCAN+rVV10 single point on a slab in our DFT code, with a search for lower electronic states, 2 runs (204 to 212 atoms): 197 to 328 s each on 32 vCPUs (AMD EPYC, Intel Xeon).", "optB88-vdW single point on a slab in our DFT code, with a search for lower electronic states, 2 runs (204 to 212 atoms): 70 to 78 s each on 32 vCPUs (AMD EPYC, Intel Xeon).", "RPBE single point on a slab in our DFT code, with a search for lower electronic states, 2 runs (204 to 212 atoms): 57 to 59 s each on 32 vCPUs (AMD EPYC, Intel Xeon).", "rev-vdW-DF2 single point on a slab in our DFT code, with a search for lower electronic states (204 atoms): 80 s on 16 vCPUs (AMD EPYC).", "rev-vdW-DF2 force constants of an adsorbate by finite differences in our DFT code, 2 runs (212 atoms): 612 to 864 s each on 16 vCPUs (AMD EPYC, Intel Xeon)."]}